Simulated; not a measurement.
{"title": "Selective deposition: the packing of a layer of benzotriazole on bare Cu(111)", "series": [{"series": "Selective deposition: a layer of benzotriazole on each surface", "what_changes": "the surface"}, {"series": "Selective deposition: a layer of each inhibitor on bare Cu(111)", "what_changes": "the inhibitor"}], "layer": "a layer of C₆H₄N₃ from benzotriazole, held by N–Cu bonds", "equation": "benzotriazole → C₆H₄N₃* + ½ H₂", "notation": "A star marks what is bound to the surface.", "method": {"slab": "The slab was cut from the bulk crystal, with 4 atomic layers. The lowest 2 are held at the bulk's places. Its pattern was then repeated in a wider cell. For this record DFT relaxed all but the 54 held atoms of the slab's 108 (Cu₁₀₈), in a periodic cell of 13.08 by 13.08 Å at 120° (1.48 nm²) that is 25 Å high.", "dft": "Plane-wave PAW DFT, with a cutoff of 510 eV (around which the plane waves fade out), a 2×2 mesh of k-points shifted from Γ by 0.5 and 0.5 of a step, Gaussian smearing of 0.2 eV and a dipole correction. Each gas is one molecule in a box, at the same cutoff. Structures were converged on r²SCAN+rVV10's own forces, nearly always to 0.04 eV/Å, and to 0.1 unless a doubt says otherwise, by our optimiser, in which a learned potential only chooses the next point. Each energy is then a single point with a search for lower electronic states, magnetic ones included. The values in optB88-vdW, rev-vdW-DF2 and RPBE are such single points on r²SCAN+rVV10's structures, and not those methods' own minima or saddles. RPBE has no dispersion term, so can put a state that dispersion binds, as it does a large adsorbed molecule, far too high.", "form": "Its form is the product of a first reaction on the clean face: scission of its N–H bond. Our rule on r²SCAN+rVV10's rates picked it as the likeliest to last, of the forms that were calculated. The hydrogen that it leaves on the face is taken to go as H₂, with no barrier calculated. The fragment may well go on to lose more, which this layer leaves out.", "search": "Molecules were added one at a time, from 789 starts in all, which the potential PET-MAD (PET-MAD-S 1.6, learned from r²SCAN without spin), with D3(BJ) added, relaxed and ranked. The molecules could change their sites, and evenly spaced starts were tried too. The best were also annealed from 450 K with a second learned potential. At each listed coverage DFT took a few steps from the best few of each search, and relaxed the lowest. A lower packing may exist."}, "known_errors": ["This method's transition states missed our check against measurements: r²SCAN+rVV10 put 18 of 19, mostly of small molecules on silicon and metals, lower against the gas than experiments do, and was off by 0.38 eV on average (76% of their mean size, or 3.7 decades in a rate at 250 °C), and rev-vdW-DF2 by 0.30 eV (59%). A second check judged r²SCAN+rVV10's mean errors by pass marks that we fixed beforehand. Its measurements are mostly of small molecules, and its desorptions mostly of weakly bound ones, near 200 K. The 55 free-energy barriers to desorption from metals were 22% off, mostly too high, which passes, but is no better than guessing one value for all (rev-vdW-DF2 was 30% off, mostly too low, and misses). Without Au and Ag r²SCAN+rVV10's error is 32%, which would miss. The 31 on bare oxides and graphite were 18% off, which passes (rev-vdW-DF2 was 29% off, and misses). The 20 prefactors of desorption were 1.5 decades off, mostly too high, which only just passes, but is no better than guessing one value for all. The 16 free-energy barriers to a first reaction on metals were 26% off, mostly too low, which misses (rev-vdW-DF2 was 26% off, mostly too low, and misses). The 14 free-energy barriers to a layer's decomposition on metals were 51% off, mostly too high, which misses, and is no better than guessing one value for all (rev-vdW-DF2 was 50% off, and misses). The worst was four times too high, in a perfect layer that left its fragments no free site, and 3 more layers gave no value. The 10 chances that a precursor reacts at a collision were 4.2 decades off, too high in 8, which misses, and is no better than guessing one value for all (rev-vdW-DF2 was 4.0 decades off, too high in 8, and misses). About half of those references are our estimates from the dose that saturates a face, whereas the calculation is for its best site. The 12 chances that H₂ or CH₄ reacts at a collision with a metal were 1.6 decades off, too high in 12, which passes (rev-vdW-DF2 was 1.0 decades off, too high in 10, and passes). The 43 full layers' densities were 27% off, which misses. On metals the outcome was right for 42 of 43 molecules that react on heating, and 18 of 27 that leave whole, which misses. Another 5 of its slowest cases hadn't ended. No rate was checked for a precursor of Mo, Ru or Hf, on a native oxide, or for any precursor on a layer.", "Of 30 random early layers that were searched again, twice as hard and from another seed, 28 (nine on conductors) were compared in r²SCAN+rVV10, as the other two had since been given another form. The full layer's count changed in 10 (36%), by one molecule in seven and by two in three, so its density is rough. At the same coverage the mean energy of adding moved by 0.05 eV on average (4% of its mean size), either way. The first molecule's moved by over 0.1 eV in five, and by 0.69 eV (32%) at most.", "Every molecule takes one form, that of the first on the clean face, and counts only if it lies about as close to the face as that. Later reactions, such as further bonds to the face or cross-links, are left out, as are the barriers to adding each molecule. The cell holds a whole number of molecules, so the density comes in steps of 0.67 per nm². A real layer has disorder and gaps that so small a cell can't show.", "Energies are electronic ones, extrapolated to no smearing, with no zero-point, thermal or entropy terms and no spin–orbit coupling. They hold for this slab and coverage, and the slab's size wasn't varied for this case.", "These are calculated steps on ideal slabs, and no forecast of whether or where a film grows, even where the methods agree. A rule that we built on such steps called 22 of 50 published cases of selective deposition rightly (44%), where always saying “no selectivity” gets 25."], "coverages": {"about": "An energy of adding is the equation's, for each molecule that was added since the row before, and is negative where that is favourable. Heights are those of each molecule's top atom above the clean face's four highest heavy atoms. The hidden share and the widest opening (a circle's diameter) are of the molecules' van der Waals spheres, seen from straight above. The spacing is the mean distance to the nearest molecule's foot. Charges are Bader's, for each molecule's largest fragment. All but the energies are r²SCAN+rVV10's.", "in_order": [{"molecules": 0, "per_nm2": 0.0, "dipole_e_Å": 0.01, "work_function_eV": 4.94}, {"molecules": 1, "per_nm2": 0.7, "energy_of_adding_eV": {"r²SCAN+rVV10": -1.03, "rev-vdW-DF2": -0.71, "optB88-vdW": -0.81, "RPBE": 0.3}, "bonds_to_the_face": {"N–Cu": {"for_each_molecule": 3.0, "mean_Å": 2.04}}, "heights_Å": [6.7], "spacing_Å": 13.1, "hidden_share": 0.16, "widest_opening_Å": 9.7, "charge_e": -0.61, "dipole_e_Å": 0.39, "work_function_eV": 4.49}, {"molecules": 2, "per_nm2": 1.3, "bonds_to_the_face": {"N–Cu": {"for_each_molecule": 2.5, "mean_Å": 2.01}}, "heights_Å": [6.7, 7.0], "spacing_Å": 3.7, "hidden_share": 0.32, "widest_opening_Å": 7.0, "charge_e": -0.61, "dipole_e_Å": 0.56, "work_function_eV": 4.29}, {"molecules": 3, "per_nm2": 2.0, "bonds_to_the_face": {"N–Cu": {"for_each_molecule": 3.0, "mean_Å": 2.04}}, "heights_Å": [6.7, 6.7, 6.7], "spacing_Å": 4.4, "hidden_share": 0.47, "widest_opening_Å": 5.5, "charge_e": -0.61, "dipole_e_Å": 0.85, "work_function_eV": 3.95}, {"molecules": 4, "per_nm2": 2.7, "bonds_to_the_face": {"N–Cu": {"for_each_molecule": 2.0, "mean_Å": 1.97}}, "heights_Å": [5.8, 5.9, 5.9, 6.9], "spacing_Å": 4.4, "hidden_share": 0.75, "widest_opening_Å": 4.6, "charge_e": -0.61, "dipole_e_Å": 0.66, "work_function_eV": 4.17}, {"molecules": 5, "per_nm2": 3.4, "bonds_to_the_face": {"N–Cu": {"for_each_molecule": 2.0, "mean_Å": 1.97}}, "heights_Å": [5.8, 5.9, 6.0, 6.4, 6.9], "spacing_Å": 4.4, "hidden_share": 0.93, "widest_opening_Å": 1.3, "charge_e": -0.61, "dipole_e_Å": 0.68, "work_function_eV": 4.13}, {"molecules": 6, "per_nm2": 4.0, "bonds_to_the_face": {"N–Cu": {"for_each_molecule": 2.5, "mean_Å": 2.02}}, "heights_Å": [6.6, 6.7, 6.7, 6.8, 6.9, 6.9], "spacing_Å": 4.1, "hidden_share": 0.93, "widest_opening_Å": 1.5, "charge_e": -0.61, "dipole_e_Å": 0.96, "work_function_eV": 3.78}, {"molecules": 7, "per_nm2": 4.7, "is": "the full layer", "bonds_to_the_face": {"N–Cu": {"for_each_molecule": 2.4, "mean_Å": 2.02}}, "heights_Å": [6.7, 6.9, 6.9, 6.9, 6.9, 7.0, 7.1], "spacing_Å": 3.5, "hidden_share": 0.97, "widest_opening_Å": 0.7, "charge_e": -0.6, "dipole_e_Å": 1.0, "work_function_eV": 3.72}, {"molecules": 8, "per_nm2": 5.4, "is": "one more than the full layer", "bonds_to_the_face": {"N–Cu": {"for_each_molecule": 2.5, "mean_Å": 2.05}}, "heights_Å": [7.0, 7.0, 7.0, 7.0, 7.1, 7.1, 7.1, 7.1], "spacing_Å": 3.5, "hidden_share": 1.0, "widest_opening_Å": 0.2, "charge_e": -0.6, "dipole_e_Å": 1.13, "work_function_eV": 3.56}]}, "full_layer": {"criterion": "By our own criterion the layer is full once further molecules would each gain over 0.7 eV less than the first, on average. That is, roughly and within bounds of our own, how much more weakly a molecule could bind and still be taken up and stay at 200 °C.", "molecules": 7, "per_nm2": 4.7, "count_by_each_method_among_the_listed_coverages": {"r²SCAN+rVV10": 7, "rev-vdW-DF2": 7, "optB88-vdW": 7, "RPBE": 6}}, "values": [{"quantity": "the energy of adding the first molecule", "eV": {"r²SCAN+rVV10": -1.03, "rev-vdW-DF2": -0.71, "optB88-vdW": -0.81, "RPBE": 0.3}, "agreement": "The slab's 3 methods with dispersion agree on the sign, and span 0.32 eV, or 31% of r²SCAN+rVV10's value. RPBE, without dispersion, has the opposite sign to r²SCAN+rVV10."}, {"quantity": "the mean energy of adding a molecule, up to the full layer", "eV": {"r²SCAN+rVV10": -1.23, "rev-vdW-DF2": -0.91, "optB88-vdW": -1.11, "RPBE": 0.74}, "agreement": "The slab's 3 methods with dispersion agree on the sign, and span 0.32 eV, or 26% of r²SCAN+rVV10's value. RPBE, without dispersion, has the opposite sign to r²SCAN+rVV10."}], "notes": ["On a 3×3 mesh of k-points, r²SCAN+rVV10 moves the first molecule's energy by -0.01 eV (1%).", "On a 3×3 mesh of k-points, r²SCAN+rVV10 moves the full layer's mean energy by -0.01 eV (1%)."], "structure": {"about": "The full layer as r²SCAN+rVV10 relaxed it, in Å, without the hydrogens on carbon. The vacuum lies along +z.", "cell_in_the_plane": [[13.08, 0.0], [-6.54, 11.33]], "molecules": ["C 8.75 1.08 16.94; C 8.15 0.15 17.81; C 7.53 -0.99 17.33; C 7.56 -1.19 15.95; N 7.01 -2.18 15.19; N 7.32 -1.92 13.96; N 8.07 -0.77 13.83; C 8.21 -0.28 15.10; C 8.80 0.88 15.58", "C 6.14 4.98 17.08; C 6.09 3.84 17.92; C 5.90 2.57 17.42; C 5.77 2.45 16.03; N 5.54 1.35 15.25; N 5.45 1.80 14.03; N 5.62 3.15 13.94; C 5.83 3.59 15.20; C 6.01 4.88 15.72", "C 4.01 8.16 17.22; C 3.02 7.57 18.04; C 1.98 6.84 17.50; C 1.94 6.72 16.10; N 1.04 6.11 15.29; N 1.44 6.34 14.07; N 2.59 7.06 14.02; C 2.94 7.32 15.30; C 3.99 8.06 15.85", "C -2.73 9.98 17.17; C -3.72 9.44 18.01; C -4.77 8.69 17.52; C -4.80 8.48 16.14; N -5.70 7.82 15.36; N -5.27 7.93 14.13; N -4.11 8.64 14.05; C -3.79 9.01 15.30; C -2.74 9.78 15.81", "C -0.71 3.18 17.45; C -0.96 1.98 18.15; C -1.19 0.79 17.48; C -1.21 0.84 16.09; N -1.42 -0.15 15.18; N -1.40 0.43 14.02; N -1.17 1.78 14.08; C -1.03 2.06 15.40; C -0.73 3.25 16.07", "C -1.90 6.80 17.25; C -2.77 5.97 17.99; C -3.57 5.04 17.37; C -3.46 4.93 15.98; N -4.04 4.04 15.13; N -3.56 4.31 13.96; N -2.68 5.37 13.94; C -2.60 5.77 15.25; C -1.81 6.74 15.88", "C 2.87 3.65 17.24; C 2.48 2.50 17.97; C 2.07 1.35 17.34; C 2.06 1.36 15.94; N 1.72 0.39 15.05; N 1.95 0.90 13.86; N 2.42 2.18 13.92; C 2.48 2.51 15.22; C 2.87 3.68 15.87"], "atoms_of_the_face_that_they_are_bonded_to": "Cu -1.48 5.05 12.25; Cu -1.42 2.53 12.25; Cu 0.71 1.18 12.13; Cu 2.93 2.63 12.10; Cu 5.12 3.86 12.18; Cu 2.86 -0.01 12.19; Cu 5.08 1.15 12.20; Cu 9.35 3.68 12.14; Cu -3.57 8.84 12.19; Cu 7.30 0.03 12.12; Cu -3.62 6.29 12.16; Cu 0.63 8.70 12.14; Cu 2.88 10.08 12.20; Cu 11.60 -0.12 12.16; Cu 0.69 6.21 12.24; Cu 2.97 7.56 12.17; Cu 7.21 7.50 12.29"}, "run_times": ["search for a layer's packing with the learned potential PET-MAD and D3(BJ), 9 runs (121 to 225 atoms): 545 to 1,149 s each on 32 vCPUs (AMD EPYC, Intel Xeon).", "r²SCAN+rVV10 relaxation, with the learned potential PET-MAD choosing the steps, 3 runs (108 to 186 atoms): 65 to 349 s each on 16 vCPUs (AMD EPYC).", "r²SCAN+rVV10 single point, with a search for lower electronic states, 11 runs (108 to 212 atoms): 774 to 1,543 s each on 16 vCPUs (AMD EPYC, Intel Xeon).", "anneals by molecular dynamics, and relaxations with a learned potential, and not DFT, 8 runs (121 to 212 atoms): 145 to 182 s each on one shared H100.", "r²SCAN+rVV10 start of a relaxation, with the learned potential PET-MAD choosing the steps, 40 runs (121 to 212 atoms): 119 to 541 s each on 16 vCPUs (AMD EPYC, Intel Xeon).", "r²SCAN+rVV10 relaxation of a molecule in the DFT code, with the learned potential PET-MAD choosing the steps, 2 runs (2 to 14 atoms): 13 to 47 s each on 8 vCPUs (AMD EPYC).", "r²SCAN+rVV10 single point of a molecule in the DFT code, with a search for lower electronic states, 2 runs (2 to 14 atoms): 14 to 88 s each on 8 vCPUs (AMD EPYC, Intel Xeon).", "search for a layer's weakest molecule with the learned potential PET-MAD and D3(BJ) (199 atoms): 145 s on 16 vCPUs (Intel Xeon).", "rev-vdW-DF2 single point, with a search for lower electronic states, 10 runs (108 to 212 atoms): 336 to 846 s each on 16 vCPUs (AMD EPYC, Intel Xeon).", "optB88-vdW single point, with a search for lower electronic states, 10 runs (108 to 212 atoms): 463 to 1,244 s each on 16 vCPUs (AMD EPYC, Intel Xeon).", "RPBE single point, with a search for lower electronic states, 10 runs (108 to 212 atoms): 483 to 1,030 s each on 16 vCPUs (AMD EPYC, Intel Xeon).", "rev-vdW-DF2 single point of a molecule in the DFT code, with a search for lower electronic states, 2 runs (2 to 14 atoms): 14 to 21 s each on 8 vCPUs (AMD EPYC).", "optB88-vdW single point of a molecule in the DFT code, with a search for lower electronic states, 2 runs (2 to 14 atoms): 14 to 37 s each on 8 vCPUs (AMD EPYC, Intel Xeon).", "RPBE single point of a molecule in the DFT code, with a search for lower electronic states, 2 runs (2 to 14 atoms): 7 to 14 s each on 8 vCPUs (AMD EPYC).", "r²SCAN+rVV10 single point, with a search for lower electronic states, 3 runs (108 to 199 atoms): 589 to 1,010 s each on 32 vCPUs (AMD EPYC)."]}